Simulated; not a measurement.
{"formula": "LiCa2InO4", "space_group": "P2/m", "property": "effective masses", "method": {"name": "r²SCAN without spin–orbit coupling or phonons, as the bare bands' conductivity masses, averaged over each edge's carriers at 300 K", "program": "The DFT code and BoltzTraP2 26.3.1", "known_error": "In our tests against HSE06 with spin–orbit coupling, r²SCAN's mean masses were 8% off for the electrons of 12 semiconductors and 13% off for the holes of nine, which were mostly too light."}, "notes": ["A carrier's mass is the harmonic mean over directions.", "The distance to the next band is the least at one k-point, among the states within 0.1 eV of the edge.", "Coordinates of k are in the reciprocal axes of the conventional cell.", "The remaining notes are on the crystal's structure and ground state.", "The gap in r²SCAN is typically 20 to 30% too narrow, by our tests."], "caution": "Some of these results are doubtful; see the notes after them.", "values": {"electron_mass_mₑ": 0.38, "electron_masses_by_direction_mₑ": {"at 19° from the normal to the ab plane": 0.41, "across that direction": 0.37}, "electron_density_of_states_mass_mₑ": 0.37, "effective_density_of_conduction_states_at_300_K_per_cm3": 5.8e+18, "conduction_bottom_at": "Γ", "distance_to_the_next_conduction_band_eV": 1.96, "hole_mass_mₑ": 2.5, "hole_masses_by_direction_mₑ": {"at 3° from [101]": 1.7, "along b": 1.9, "at 4° from [10−1]": 17}, "hole_density_of_states_mass_mₑ": 7.9, "effective_density_of_valence_states_at_300_K_per_cm3": 5.5e+20, "valence_top_at": "zone-boundary point k = (0.5, 0, 0)", "distance_to_the_next_valence_band_eV": 0.0}, "structure": {"cell": {"a": 5.532, "b": 3.331, "c": 5.595, "beta": 107.77}, "sites": [["Li", "1a", 0, 0, 0], ["Ca", "1e", 0.5, 0.5, 0], ["Ca", "1g", 0.5, 0, 0.5], ["In", "1f", 0, 0.5, 0.5], ["O", "2m", 0.2324, 0, 0.7459], ["O", "2n", 0.2439, 0.5, 0.2644]], "relaxed_in": "r²SCAN", "starting_structure": "a calculated one from the Alexandria database"}, "ground_state": {"method": "r²SCAN", "program": "dft", "energy_above_hull_meV_per_atom": 57, "magnetic_order": "none"}, "notes_on_the_results": {"notes": ["HSE06 puts the valence top near k = (0, 0.12, 0), so the holes' masses may differ from these."]}, "run_times": {"this_property": ["r²SCAN single point with band energies, 2 runs (8 atoms, 96 k-points): 7 s (bands at 261 k-points) and 9 s (bands at 155 k-points) on 4 vCPUs (Intel Xeon).", "r²SCAN single point with band energies, 3 runs (8 atoms, 96 k-points): from 4 s to 6 s (both of those: bands at 320 k-points) on 16 vCPUs (Intel Xeon), summing to 16 s.", "BoltzTraP2, band interpolation and Boltzmann transport (8 atoms, 4 bands, 671 irreducible k-points): 19 s on 4 vCPUs (Intel Xeon).", "Together these used 6.6 vCPU-minutes."]}}